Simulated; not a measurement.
{"formula": "La3CuAu2", "space_group": "Cmmm", "property": "Bader charges", "method": {"name": "r²SCAN, with Bader's analysis of the density", "program": "our DFT code", "known_error": "In our tests on over 100 crystals, our DFT code's and VASP's mean charges of an element differed by 0.01 e in the median, and by about 0.3 e at most, in perchlorates, where our DFT code's match a calculation with all the electrons."}, "notes": ["Sites are numbered by element in the order of the structure's list, and are given only where an element's atoms differ by 0.05 e or more.", "A Bader charge is not an oxidation state: in a salt it's usually smaller, and in an alloy it also counts how the atoms share the space.", "Our own script averages the atoms' charges, and gives any maximum of the density on a bond between two like atoms of a non-metal or metalloid to those atoms.", "Electrons between the atoms, as in an electride, count as an atom's unless the density has a maximum there.", "The values leave out spin–orbit coupling."], "values": {"mean_charges_e": {"La": 1.41, "Cu": -1.14, "Au": -1.54}, "charges_of_unlike_sites_e": {"La1": 1.37, "La2": 1.43}, "mean_basin_volumes_Å3": {"La": 23.2, "Cu": 25.1, "Au": 30.9}}, "structure": {"cell": {"a": 5.285, "b": 15.81, "c": 3.749}, "sites": [["La", "2a", 0, 0, 0], ["La", "4i", 0, 0.3366, 0], ["Cu", "2c", 0.5, 0, 0.5], ["Au", "4j", 0, 0.1653, 0.5]], "relaxed_in": "r²SCAN", "starting_structure": "a calculated one from the Alexandria database"}, "ground_state": {"method": "r²SCAN", "program": "our DFT code", "energy_above_hull_meV_per_atom": 66, "magnetic_order": "none"}, "run_times": {"this_property": ["Our DFT code, r²SCAN single point with Bader charges (6 atoms, 560 k-points): 23 s on 4 vCPUs (AMD EPYC)."]}}